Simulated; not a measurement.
{"property": "adsorption energy", "adsorbate": "Sn(NMe2)4", "adsorbate_name": "tetrakis(dimethylamido)tin", "adsorbate_formula": "C8H24N4Sn", "surface": "bare β-Ga₂O₃(010)", "series": ["Adsorption of the compounds M(NMe2)4 on bare β-Ga₂O₃(010), changing the central atom M", "Adsorption of Sn(NMe2)4 on bare oxides, changing the oxide", "Adsorption of Sn(NMe2)4 on β-Ga₂O₃(010), changing how the surface is ended"], "definition": "The energy of the slab with one adsorbate, less those of the relaxed clean slab and the free adsorbate, so that a negative one means binding. It has no zero-point, thermal or spin–orbit term.", "method": "Plane-wave PAW DFT, with a dipole correction and Gaussian smearing of 0.01 eV, extrapolated to none. r²SCAN+rVV10 relaxed the slabs at a cutoff of 570 eV with the Γ point. rev-vdW-DF2, RPBE-D3, HSE06-D3 and ωB97M-V are self-consistent single points on those structures, at 510 eV (570 for ωB97M-V). D3 is the dftd3 library's, with zero damping for RPBE and Becke–Johnson damping for HSE06. The free adsorbate is in a box, at Γ, relaxed from a conformer that the learned potential OrbMol chose. The DFT code's cutoffs are the middle of a smooth edge, and its single points have its search for lower electronic states. The slab's runs have no spin, and that with the adsorbate was tested for a magnetic state.", "slab": "The slab was cut from the bulk crystal, with 6 planes, of which the lowest 2 are held. Its back is bare and relaxed. Its cell has 48 Ga and 72 O, and one adsorbate on one side, which is 0.73 per nm².", "search": "The learned potential PET-MAD with D3 and another learned potential proposed poses from 240 starts and 48 further moves. DFT took a few steps in 10 trials, and went on to relax 4. The search was for the whole molecule, and didn't look for its reactions, whose products may lie much lower. Starts were put in contact, so a barrier may lie between the gas and a structure here.", "known_errors": "Against 25 measured energies of small molecules on bare MgO, TiO₂ and ZnO, r²SCAN+rVV10 passed our check. It missed them by 0.12 eV on average (20% of their mean), always binding too strongly, and changes between like cases by 0.08 eV (23%). The other methods' errors in the energies were 9% in rev-vdW-DF2, 17% in RPBE-D3, 24% in HSE06-D3 and 19% in ωB97M-V. None of those adsorbates had Sn, so this case counts as unchecked. In 76 adsorptions of molecules on silicon and, less often, its oxide and nitride, mostly weak ones, the mean differences from our values corrected to CCSD(T) were 8% (0.05 eV) for r²SCAN+rVV10, 10% for rev-vdW-DF2, 12% for ωB97M-V, 15% for RPBE-D3 and 17% for HSE06-D3. In 70 random cases, two searches that were at least as thorough as this one differed by over 0.05 eV in five (by up to 1.2 eV, or about 50%), and in a sixth only one of them found a minimum with the molecule whole. So a lower structure is missed in a few per cent or more. In 25 cases, 1.3 to 2 times the area moved the energy by 0.02 eV on average (1%), and 0.19 at most. In 27 cases on nine crystalline faces, a slab half as thick again moved it by 0.01 eV on average (1%) and 0.08 at most, but on rutile TiO₂(110) the thickness moved it by up to 0.3 eV (12%).", "notes": ["The energies here count from a higher, metastable form."], "doubts": ["Some of these results are doubtful; see the notes after them."], "adsorption_energy_eV": {"r²SCAN+rVV10": -4.91, "rev-vdW-DF2": -4.17, "RPBE-D3": -3.79, "HSE06-D3": -4.67, "ωB97M-V": -4.84}, "agreement": "The 5 functionals agree on the sign. They span 1.12 eV, or 23% of r²SCAN+rVV10's value.", "in_r²SCAN+rVV10": {"geometry": {"about": "A bond here is a distance within 0.4 Å of the sum of two covalent radii, or 0.3 Å with H.", "binding": "Its Sn is bonded to 1 O of the surface; 3 of its N are each bonded to 1 Ga of the surface.", "bonds_to_the_surface": {"adsorbate Sn (which had bonds to 4 N) to surface O (which had bonds to 2 Ga)": {"ang": [2.06], "bond_index_ICOBI": [0.53]}, "adsorbate N (which had bonds to 2 C and 1 Sn) to surface Ga (which had bonds to 3 O)": {"ang": [1.96, 2.02], "bond_index_ICOBI": [0.63, 0.53]}, "adsorbate N (which had bonds to 2 C and 1 Sn) to surface Ga (which had bonds to 4 O)": {"ang": [2.03], "bond_index_ICOBI": [0.52]}}, "height_of_its_lowest_N_over_the_outermost_O_ang": 1.67, "its_most_changed_bonds_free_and_adsorbed_ang": {"Sn–N": [[2.033, 2.415], [2.033, 2.248], [2.033, 2.185], [2.033, 2.101]], "C–N": [[1.451, 1.505], [1.451, 1.496], [1.451, 1.482], [1.451, 1.481]], "C–H": [[1.102, 1.084], [1.102, 1.085], [1.102, 1.088], [1.091, 1.103]]}, "largest_move_in_the_slab_but_for_H_ang": {"Ga": 0.48}, "shortest_distance_to_its_periodic_images_ang": 4.47}, "parts_of_the_energy_eV": {"straining_the_slab": 1.9, "straining_the_adsorbate": 3.14, "between_its_periodic_images_without_the_slab": -0.01, "joining_the_two_in_those_shapes": -9.94}, "rVV10's_term_within_the_whole_eV": -1.07, "bader_charges_e": {"net_on_the_adsorbate's_atoms": 0.34, "at_its_closest_bonds_before_and_after": {"adsorbate Sn (which had bonds to 4 N)": [2.14, 2.23], "surface O (which had bonds to 2 Ga)": [-1.24, -1.3], "surface Ga (which had bonds to 3 O)": [1.85, 1.88], "adsorbate N (which had bonds to 2 C and 1 Sn)": [-1.23, -1.21]}}, "dipole_of_the_free_adsorbate_debye": 0.0, "shift_of_the_vacuum_level_on_adsorption_eV": -1.51, "other_relaxed_structures": [{"binding": "Its Sn is bonded to 1 O of the surface; 3 of its N are each bonded to 1 Ga of the surface. Within the slab 1 Ga–O bond formed.", "closest_bonds": ["adsorbate Sn (which had bonds to 4 N) to surface O (which had bonds to 2 Ga), 2.07 Å", "adsorbate N (which had bonds to 2 C and 1 Sn) to surface Ga (which had bonds to 3 O), 1.98 Å"], "energy_from_the_same_zero_eV": -4.89}, {"binding": "It is split into C6H18N3Sn (bonded to the surface's Ga and O) and C2H6N (bonded to the surface's Ga). Within the adsorbate 1 Sn–N bond opened. Within the slab 1 Ga–O bond opened and 1 Ga–O bond formed.", "energy_from_the_same_zero_eV": -4.87}], "structure": {"about": "In Å, from the slab's nearest atom, with z along the outward normal.", "cell_ang": [[11.595, 0.0, 0.0], [-2.913, 11.854, 0.0], [0.0, 0.0, 32.0]], "adsorbate": ["Sn 2.56 0.58 1.79", "C 3.80 0.11 4.62", "N 2.64 0.55 3.89", "C 1.90 1.48 4.72", "H 3.50 -0.53 5.47", "H 4.38 0.95 5.05", "H 4.49 -0.47 4.01", "H 2.55 2.25 5.17", "H 1.42 0.95 5.56", "H 1.12 2.01 4.18", "C 2.54 3.69 2.29", "N 3.42 2.65 1.72", "C 4.69 2.69 2.50", "H 2.49 3.59 3.38", "H 1.55 3.64 1.85", "H 2.94 4.67 2.04", "H 5.13 3.69 2.41", "H 4.50 2.47 3.55", "H 5.41 1.97 2.11", "C -0.06 -1.51 2.53", "N 0.29 -0.22 1.92", "C -0.53 0.81 2.62", "H -1.15 -1.59 2.62", "H 0.28 -2.33 1.89", "H 0.37 -1.59 3.53", "H -1.59 0.69 2.37", "H -0.24 1.82 2.31", "H -0.40 0.71 3.69", "C 5.05 -1.23 1.77", "N 3.55 -1.36 1.63", "C 3.10 -2.40 2.61", "H 5.36 -0.19 1.83", "H 5.58 -1.73 0.96", "H 5.37 -1.71 2.69", "H 3.10 -2.03 3.63", "H 3.77 -3.25 2.53", "H 2.10 -2.74 2.35"], "nearest_atoms_of_the_slab": ["Ga 0.00 0.00 0.00", "Ga 3.04 -2.29 -0.09", "Ga 4.11 3.01 -0.16", "O 1.64 0.87 -0.03", "O 1.43 -3.03 0.07", "O 1.50 4.86 -0.09", "O 7.09 -3.15 -0.04", "O 4.46 -3.45 -0.15", "O 4.18 0.94 -0.06", "O 4.41 4.78 -0.03", "O -1.46 1.09 -0.14", "Ga 5.85 0.55 -0.61", "O 5.70 -1.04 -1.60", "O -1.31 -3.49 0.04", "Ga 5.92 -3.01 -1.49", "O 7.47 0.76 -0.01", "Ga -1.41 2.92 -0.46", "O 2.99 -1.20 -1.58", "Ga 0.31 -3.07 -1.38", "Ga 2.81 0.71 -1.57", "O 2.95 2.71 -1.65", "O 7.29 4.81 0.02", "Ga 1.42 3.82 -1.56", "O -0.04 -1.13 -1.46", "Ga 1.41 6.60 -0.50", "Ga 8.73 -2.73 -0.45", "O -1.42 4.64 0.00", "O 5.65 2.61 -1.49"]}}, "orbital_levels_from_the_vacuum_eV": {"about": "A thin slab's edges differ from a thick crystal's, and may be those of either face. An empty level within 1.2 eV of the vacuum is left out.", "r²SCAN+rVV10": {"clean_slab_over_the_whole_zone": {"highest_filled": -6.41, "lowest_empty": -4.49}, "free_adsorbate": {"highest_filled": -4.72}, "with_the_adsorbate_on_the_mesh": {"highest_filled": -4.84, "lowest_empty": -2.93, "shares_of_those_on_the_adsorbate": [0.95, 0.07]}}, "HSE06": {"clean_slab_over_the_whole_zone": {"highest_filled": -7.19, "lowest_empty": -4.08}, "free_adsorbate": {"highest_filled": -5.41}, "with_the_adsorbate_on_the_mesh": {"highest_filled": -5.48, "lowest_empty": -2.54, "shares_of_those_on_the_adsorbate": [0.97, 0.07]}}}, "notes_on_the_results": {"doubts": ["It counts as whole, but has 1 Sn–N bond stretched by over 18%, and so has gone part of the way to a reaction."]}, "runs_below": "They are those on the slab with its adsorbate, and any that ran out of memory. The references' had like inputs, and are left out with their warnings. The first steps were stopped after six on purpose, which the DFT code can call a failure.", "run_times": ["run in the DFT code that needed more memory, 5 runs: 44 to 948 s each on 8 vCPUs (AMD EPYC, Intel Xeon).", "relaxations with a learned potential, and not DFT (157 atoms): 75 s on one shared H100.", "search for poses with the learned potential PET-MAD-S 1.6.0 and D3 (157 atoms): 2,318 s on 16 vCPUs (AMD EPYC).", "r²SCAN+rVV10 first steps from several poses in the DFT code, 3 runs (157 atoms): 206 to 484 s each on 8 vCPUs (AMD EPYC).", "r²SCAN+rVV10 relaxation, 4 runs (157 atoms): 99 to 754 s each on 8 vCPUs (AMD EPYC, Intel Xeon).", "r²SCAN+rVV10 single point, 3 runs (157 atoms): 94 to 166 s each on 16 vCPUs (AMD EPYC).", "rev-vdW-DF2 and RPBE single points (157 atoms): 84 s on 8 vCPUs (AMD EPYC).", "HSE06 single point (157 atoms): 633 s on 8 vCPUs (AMD EPYC).", "ωB97M-V single point (157 atoms): 1,176 s on 16 vCPUs (AMD EPYC)."]}